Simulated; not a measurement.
{"formula": "Ti2AlN", "space_group": "P6_3/mmc", "property": "sound speeds, the Debye temperature, and rough estimates of the thermal conductivity", "method": {"name": "Christoffel's equation for sound, starting from the crystal as relaxed in vdW-DF2", "program": "VASP 6.6.1", "run_in": "vdW-DF2", "by_quantity": ["Debye temperature, longitudinal speed of sound, transverse speed of sound: vdW-DF2, from the elastic constants"], "in_general": "The elastic constants, from strained cells in the ground state's own method, give the speeds and the Debye temperature. Cahill's model gives the conductivity of a glass, and Slack's formula a rough one for the crystal, with no scattering calculated and the anharmonicity guessed from Poisson's ratio. In our test on 51 measured crystals, with r²SCAN's elastic constants, Slack's was typically off by a factor of 2.6, either way. The ground state's own program gives the stresses. Our own scripts fit the elastic constants to them, and apply the published formulas."}, "values": {"longitudinal_sound_speed_of_a_polycrystal_in_km/s": 8.27, "shear_sound_speed_of_a_polycrystal_in_km/s": 5.07, "Debye_mean_of_the_sound_speeds_in_km/s": 5.6, "highest_sound_speed_in_any_direction_in_km/s": 8.4, "lowest_sound_speed_in_any_direction_in_km/s": 4.76, "acoustic_impedance_of_a_polycrystal_in_MRayl": 34.1, "Debye_temperature_from_the_elastic_constants_in_K": 695, "least_lattice_thermal_conductivity_at_300_K_by_Cahill's_model_in_W/(m_K)": 1.35, "lattice_thermal_conductivity_at_300_K_by_Slack's_formula_in_W/(m_K)": null}, "structure": {"cell": {"a": 3.043, "c": 13.742}, "sites": [["Ti", "4f", "1/3", "2/3", 0.5866], ["Al", "2c", "1/3", "2/3", 0.25], ["N", "2a", 0, 0, 0]], "relaxed_in": "vdW-DF2", "starting_structure": "a calculated one from the Materials Project"}, "notes_on_the_results": {"notes": ["Sound, from the elastic constants by VASP's vdW-DF2: in a polycrystal 8.27 km/s lengthwise and 5.07 in shear, from a bulk modulus of 140 GPa, a shear modulus of 106 GPa and a density of 4.12 g/cm³. Its acoustic impedance is 34.1 MRayl.", "The three waves' speeds in km/s are 8.17, 5.27 and 5.11 along a; 8.00, 5.27 and 5.27 along c. Over all directions they range from 4.76 to 8.40.", "Debye temperature: 695 K, from a mean speed of 5.60 km/s, which is over the single crystal's directions and weights the slowest waves most.", "Cahill's model gives 1.35 W/(m K) at 300 K for the conductivity that its lattice would have as a glass, which is roughly the least that it could have.", "In vdW-DF2 it is a metal, whose electrons carry and scatter heat, so Slack's estimate is left out."]}, "run_times": {"this_calculation": ["The learned potential PET-OMat, finite-difference Hessian to precondition DFT's relaxation, 4 runs (8 atoms): 10 to 12 s each on 4 vCPUs (AMD EPYC), summing to 42 s.", "VASP, vdW-DF2 relaxation in a fixed cell for the elastic constants, 4 runs (8 atoms, 2,420 k-points, 3 steps): 5.6 to 41 min each on 16 vCPUs, summing to 76 min.", "Together these used 20 vCPU-hours."]}}